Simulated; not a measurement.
{"formula": "WFePt4", "space_group": "P4/mmm", "property": "magnetic moments under pressure", "method": {"name": "r²SCAN, from cells of slightly less and more volume with the shape and atoms relaxed, at 0 K", "program": "dft", "known_error": "In our tests of r²SCAN on three strongly magnetic metals, the net moment's fall with pressure was within 12% of the measured one in two of them, but three times too small in YFe₂, and in 29 crystals whose d ln m/d ln V was 1 or more, another meta-GGA found no magnetic order in half, and typically differed by a factor of two in the rest."}, "notes": ["The values leave out spin–orbit coupling.", "The remaining notes are on the crystal's structure and ground state.", "r²SCAN puts the magnetic metals Cr, Fe and Co too low in energy beside many of their compounds, so one that has been made can seem unstable, most of all where that element is among its competing phases.", "r²SCAN can give a metal moments that are too large, or that the real one lacks, and can choose the wrong order."], "values": {"log_moment_slope_with_log_volume": 0.41, "hydrostatic_bulk_modulus_GPa": 253}, "structure": {"cell": {"a": 2.758, "c": 11.71}, "sites": [["W", "1a", 0, 0, 0], ["Fe", "1d", 0.5, 0.5, 0.5], ["Pt", "2g", 0, 0, 0.3469], ["Pt", "2h", 0.5, 0.5, 0.1641]], "relaxed_in": "r²SCAN", "starting_structure": "a calculated one from the Alexandria database"}, "ground_state": {"method": "r²SCAN", "program": "dft", "energy_above_hull_meV_per_atom": 24, "magnetic_order": "antiferromagnetic"}, "notes_on_the_results": {"notes": ["With 2% less and more volume (steps of 0.02 in ln V), and the shape and atoms relaxed, in the same magnetic order, the pressure changes by +5.35 and −4.79 GPa, which is a bulk modulus of 253 GPa. Each 1% of volume changes a by 0.34% and c by 0.32%.", "The integral of the spin density's size, which is 0.73 μB per atom, changes by −0.85% when squeezed and by +0.79% when stretched, so d ln m/d ln V is 0.41."]}, "run_times": {"this_property": ["r²SCAN relaxation in a fixed cell, 5 runs (12 atoms, 676 k-points, spin-polarised): from 26 s (2 steps) to 92 s (3 steps) on 16 vCPUs, summing to 4.3 min."]}}